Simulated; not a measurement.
{"formula": "LaPd2As2", "space_group": "P4/nmm", "property": "optical response and colour of a metal", "method": {"name": "r²SCAN", "program": "dft", "known_error": "In our tests on 21 metals, its reflectance near 633 nm missed the measured one by 4 percentage points in the median, but by 19 to 28 in copper, TiN and AuAl₂, and in an earlier test by 38 in VN."}, "notes": ["The spectrum is that of independent particles, without local fields or spin–orbit coupling. The free electrons' damping isn't calculated, but taken as 0.1 eV. The transitions between bands are smeared by 0.1 eV, and their lifetimes, which would smooth peaks and dips, are left out.", "A reflectance is a flat surface's at normal incidence, and the colour is that of its mirror reflection in daylight. They and ε are means over polarisations. The film is free-standing and has that mean ε, and the sunlight is AM1.5G. The sphere is far smaller than the wavelength, and a value for a range is a mean over photon energy. The dip is the lowest clear local minimum from 390 to 750 nm, and its place is only rough.", "r²SCAN misplaces the f levels of La, so the transitions from or to them are unreliable.", "The lowest plasmon is taken as the first energy at which ε₁ rises through zero with an ε₂ under 2, or under 5 if that zero is sharp. The strongest peak of energy loss can lie far higher. Over 8 eV ε₁ often grazes zero, so the plasmon can be many eV wide, and another zero could have counted. Its energy hasn't been tested against measurement."], "values": {"unscreened_plasma_energy_of_free_electrons_eV": 3.92, "least_unscreened_plasma_energy_over_polarisations_eV": 2.83, "polarisation_of_plasmon_and_onset": "across c", "lowest_plasmon_eV": 13.39, "interband_onset_eV": null, "reflectance_percent": {"450 nm": 46, "550 nm": 44, "633 nm": 41, "650 nm": 41}, "permittivity_at_633_nm": {"ε1": 3.3, "ε2": 12}, "dip_in_reflectance": {"wavelength_nm": 630, "reflectance_percent": 41}, "interband_ε2": {"0.5 eV": 69, "0.75 eV": 45, "1 eV": 35, "1.25 eV": 18, "1.5 eV": 14, "2 eV": 12, "3 eV": 11, "5 eV": 7.9}, "colour_CIELAB": {"L*": 72, "a*": -1, "b*": -2, "C*": 2}, "sunlight_absorbed_by_an_opaque_piece_percent": 46, "daylight_through_a_10_nm_film_percent": 32, "width_of_hyperbolic_range_eV": 0.0, "absorption_of_a_small_sphere_in_water_um2_per_um3": {"400 to 700 nm": 18, "700 to 1350 nm": 8.3}, "mean_interband_ε2_from_800_to_2500_nm": 34}, "structure": {"origin_choice": 2, "cell": {"a": 4.472, "c": 9.851}, "sites": [["La", "2c", 0.25, 0.25, 0.2501], ["Pd", "2a", 0.75, 0.25, 0], ["Pd", "2c", 0.25, 0.25, 0.6166], ["As", "2b", 0.75, 0.25, 0.5], ["As", "2c", 0.25, 0.25, 0.8686]], "relaxed_in": "r²SCAN", "starting_structure": "a calculated one from the Alexandria database"}, "ground_state": {"method": "r²SCAN", "program": "dft", "energy_above_hull_meV_per_atom": 0, "magnetic_order": "none"}, "notes_on_the_results": {"notes": ["The free electrons' plasma energy is 3.92 eV (4.4 across c and 2.8 along c). The plasmon is given for light polarised across c, where the crystal conducts best. That polarisation's ε₁ first rises through zero at 1.78 eV, but with an ε₂ of 11 that is too damped to count as a plasmon. The lowest zero that is sharp, or has little loss, is the plasmon at 13.39 eV.", "Up to 8 eV, the mean ε₂ of the transitions between bands has local peaks of 71 at 0.5 eV and 14 at 2.2 eV. For light polarised across c, the ε₂ of the transitions between bands is already over 1 at 0.3 eV, the lowest energy that is looked at, so no onset is given. A clear window, in which it stays under 1 just above the plasmon, is looked for only where the plasmon lies under 5 eV.", "At 633 nm, depending on the polarisation, it reflects 41% across c and 39% along c, a contrast of 2 points.", "Between 0.5 and 5 eV, a small sphere of it in water absorbs with its most prominent peak at 1.76 eV, where its cross-section for each volume is 15 μm² per μm³ and ε is −0.48 + 11i for the polarisation that absorbs most. By 5 eV that cross-section has risen further, to 51. The sphere's plasmon needs ε₁ near −3.5 and a small ε₂.", "From 0.35 eV to 0.88 eV, ε₁ is negative for one polarisation and positive for another, and that is the widest of several such stretches. But to count as hyperbolic it has to be larger in size than ε₂ in both, and no such range is 0.05 eV wide. Within that stretch it comes nearest at 0.45 eV, where ε is −36 + 84i across c and 19 + 65i along c."]}, "run_times": {"this_property": ["r²SCAN single point with independent-particle optics (10 atoms, 294 k-points, 147-point k-mesh for the optics, 179 bands, k·p interpolation between the k-points): 1.8 min on 4 vCPUs (AMD EPYC)."]}}